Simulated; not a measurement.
{"formula": "TbCoGe", "space_group": "Pnma", "property": "plasma frequency and Fermi velocity", "method": {"name": "r²SCAN", "program": "Our DFT code and BoltzTraP2 26.3.1", "known_error": "In our tests on 28 metals, its plasma frequencies missed the measured ones by 13% in the median and were mostly too high, most of all in the magnets Fe and FeSn, at 1.7 and 2.6 times the measured."}, "notes": ["BoltzTraP2 interpolated the bands from 1870 irreducible k-points. The sums over the Fermi surface are at 300 K, without spin–orbit coupling. The plasma frequency is Drude's, unscreened. All electrons are taken to have one mean free path λ, which isn't calculated. Correlations that make electrons heavier are left out.", "These are the figures of the magnetic order that is given, and can change much with that order.", "The remaining notes are on the crystal's structure and ground state.", "A real form can lie above another if it is made at high pressure or temperature. DFT can also misrank two forms, as r²SCAN puts rutile above anatase, and hcp Co above bcc.", "Tb is calculated as trivalent, with its 4f electrons held in the core, so their moment and levels are left out. Its PAW file is pslibrary's, regenerated with an added f projector that was set by agreement with VASP.", "r²SCAN puts the magnetic metals Cr, Fe and Co too low in energy beside many of their compounds, so one that has been made can seem unstable, most of all where that element is among its competing phases.", "A non-collinear magnetic order, of which none was calculated, may be lower.", "r²SCAN can give a metal moments that are too large, or that the real one lacks, and can choose the wrong order."], "caution": "The crystal's structure or ground state is in some doubt; see the notes after the results.", "structure": {"cell": {"a": 7.027, "b": 4.304, "c": 7.065}, "sites": [["Tb", "4c", 0.0206, 0.25, 0.2005], ["Co", "4c", 0.3433, 0.25, 0.9305], ["Ge", "4c", 0.2006, 0.25, 0.6026]], "relaxed_in": "r²SCAN", "starting_structure": "a calculated one from the Materials Project"}, "values": {"plasma_frequency_eV": 1.9, "rms_fermi_velocity_1e5_m_per_s": 1.68, "resistivity_times_mean_free_path_1e-16_ohm_m2": 25.2, "lowest_plasma_frequency_eV": 1.82, "highest_plasma_frequency_eV": 1.99, "resistivity_times_mean_free_path_along_best_axis_1e-16_ohm_m2": 24.0, "resistivity_times_mean_free_path_along_worst_axis_1e-16_ohm_m2": 26.0}, "ground_state": {"method": "r²SCAN", "program": "our DFT code", "energy_above_hull_meV_per_atom": 25, "magnetic_order_without_4f_moments": "antiferromagnetic"}, "notes_on_the_results": {"notes": ["The plasma frequency is 1.99 eV along b, 1.89 along c and 1.82 along a, with a root mean square of 1.90. On their own k-mesh, these sums have 0.88 states per eV and atom at the Fermi level.", "The resistivity times λ is 24.0 × 10⁻¹⁶ Ω m² along b, 25.5 along c and 26.0 along a, with a harmonic mean of 25.2.", "The remaining notes are on the crystal's structure and ground state.", "The crystal lies 25 meV per atom above another structure of this formula, one built by analogy with a form of CeCoGe, in space group P4/nmm."]}, "run_times": {"this_property": ["Our DFT code, r²SCAN single point with band energies, 10 runs (12 atoms, 400 k-points, spin-polarised): from 35 s (bands at 104 k-points) to 75 s (bands at 366 k-points) on 16 vCPUs (AMD EPYC), summing to 8.8 min.", "BoltzTraP2, band interpolation and Boltzmann transport, 4 runs (12 atoms, 12 bands): from 3 s (104 irreducible k-points) to 17 s (1,870 irreducible k-points) on 4 vCPUs (Intel Xeon), summing to 29 s.", "Together these used 2.4 vCPU-hours."]}}